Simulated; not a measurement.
{"material": "amorphous SiO₂/largely crystalline HfO₂ with an oxide layer of 75% Ag and 25% Be", "family": "dipole layers between amorphous silica and largely crystalline hafnia", "design": {"dopant": "Be", "codopant": "Ag", "share": 75}, "added_cations_1e14_per_cm2": {"Ag": 5.44, "Be": 1.81}, "method": "Learned potentials made this structure. NEP89 quenched the two films, and PET-MAD relaxed them, and then, with every mass set to 25 u, melted the middle of the stack at 5000 K, held it at 3200 K for 4.5 ps, cooled it to 1400 K in 9 ps and then to 100 K, and relaxed it. r²SCAN at 500 eV (PAW, Γ point, dipole correction) then relaxed it for up to 12 steps, towards 0.12 eV/Å. Atoms tagged 0 stayed where the potentials put them, and those tagged 2 moved as one body. The undoped stacks' and crystalline oxides' values were calculated beforehand in the DFT code, with the same PAW files. A threshold shift is the vacuum step of a blank, which is the same stack with a layer of HfO₂, less this stack's.", "check_against_measurements": "This method missed its check: for six elements, differences between mean shifts were 0.32 V off, where 0.25 was allowed and predicting no change gives 0.44. That supports a large change's direction, and not its size. The other quantities are unchecked. No measured shift was compared for Ag. No measured shift was compared for Be.", "limits": "There is no silicon channel, gate metal or fixed charge, and the layer was put at the interface by hand. The potentials have no explicit long-range electrostatics. PET-MAD's energies favour large dipoles more than r²SCAN's do, so it probably exaggerates differences between layers. The slab's free faces can set its gap. The melt's height is fixed by an assumed volume for each oxide, which the added thickness mostly repeats.", "note": "This is one small glass. Its step scatters from glass to glass by 0.6 to 1.2 V, depending on the layer, so only the mean of many is a prediction. A state's shares are as the DFT code divides it among the atoms, and another division would give other shares.", "zero_of_the_shifts": "The blank only adds HfO₂ to HfO₂, which should shift nothing, yet its vacuum step lies 0.26 ± 0.05 V from that of the stack with no layer, for an unknown cause. So the zero of these shifts is unsure by about that much, and those from the blank were mostly more negative than the measured ones.", "threshold_shift_of_all_cells_V": {"mean": -0.872, "standard_error": 0.078, "cells": 122, "mean_from_the_stack_with_no_layer": -0.612}, "r2SCAN": {"vacuum_step_hafnia_less_silica_eV": -1.438, "slab_gap_eV": 2.158, "highest_filled_state_shares": {"Si": 0.01, "O": 0.6, "Hf": 0.01, "Ag": 0.35, "Be": 0.04}, "lowest_empty_state_shares": {"Si": 0.05, "O": 0.41, "Hf": 0.02, "Ag": 0.52, "Be": 0.0}, "threshold_shift_V": -0.494, "largest_force_left_eV_per_angstrom": 0.092, "dopants": {"Ag": {"effective_coordination_number": 3.04, "oxygen_bond_angstrom": 2.304, "share_of_its_oxygens_on_Si": 0.81, "share_of_its_oxygens_on_Hf": 0.38}, "Be": {"effective_coordination_number": 2.93, "oxygen_bond_angstrom": 1.564, "share_of_its_oxygens_on_Si": 0.5, "share_of_its_oxygens_on_Hf": 0.5}}, "Si_O_Si_bridges": 43, "oxygens_on_one_Si": 10, "O_O_bonds": 0}, "structure_from_the_learned_potentials": {"cell_angstrom": [10.5, 10.5, 28.0], "elements": "Si O O O O Si Si O O O Si O Si O O Si Si O Si Si O O O O O O O Si O O Si O O O O O O O Si O Si Si O O Si O Si O O O O Si O O O O Si O O O Si O O Si O O Si O O Si Si Si O Hf Hf O O O O O O O O Hf O Hf O O O O O Hf O Hf O Hf O O O O O Hf Hf O O Hf Hf O O O O O Hf Hf O O O O Hf Hf O O O O Hf Hf O O O O Hf Hf O O Hf Hf O Hf Hf O O O Hf O Ag O Be O Ag Ag Ag Ag O O Be Ag O", "tags": "0000010110110111001010101011001011000011011001010110110111100001101001002212221211111122212121211221211122121112221111221221121112222221122122111111111111111", "positions_angstrom": [[2.89, 8.423, 5.732], [7.888, 6.806, 6.081], [8.286, 2.009, 7.059], [9.665, 8.575, 5.584], [4.387, 8.602, 5.157], [10.233, 2.596, 14.776], [6.776, 9.222, 8.614], [4.154, 3.663, 9.681], [8.025, 5.265, 10.744], [8.072, 8.752, 7.75], [9.348, 0.978, 12.415], [9.903, 3.52, 9.858], [1.938, 3.24, 6.8], [7.163, 0.066, 9.44], [5.07, 8.576, 14.911], [9.304, 5.075, 9.81], [1.843, 8.073, 8.274], [3.144, 2.26, 6.32], [6.167, 7.68, 14.076], [1.388, 6.0, 6.274], [5.83, 1.992, 10.519], [4.971, 0.527, 5.567], [2.58, 9.594, 12.305], [1.742, 9.541, 5.375], [9.385, 6.462, 15.487], [8.966, 5.626, 8.269], [10.482, 6.024, 10.488], [0.173, 5.761, 14.769], [0.643, 9.047, 7.732], [0.4, 2.81, 6.495], [0.154, 2.047, 9.967], [2.182, 4.626, 6.037], [4.09, 8.194, 10.641], [8.837, 2.127, 15.513], [7.006, 9.18, 5.322], [5.868, 2.868, 6.012], [1.496, 6.551, 7.806], [10.315, 5.756, 5.977], [2.594, 8.434, 11.234], [6.444, 8.136, 9.826], [8.16, 8.385, 6.156], [6.721, 0.693, 10.884], [7.834, 1.258, 11.857], [10.125, 0.452, 6.105], [8.85, 5.644, 6.645], [1.741, 2.233, 10.415], [0.329, 9.528, 6.195], [1.796, 8.428, 9.823], [4.987, 1.571, 8.071], [1.148, 1.849, 15.227], [2.087, 7.074, 11.967], [9.874, 1.693, 7.076], [10.182, 0.959, 11.032], [5.861, 10.003, 11.614], [2.157, 7.042, 5.297], [5.705, 7.471, 12.479], [5.559, 8.464, 11.195], [2.117, 4.707, 11.001], [9.447, 10.11, 13.216], [5.635, 9.435, 7.487], [4.702, 1.822, 6.478], [6.578, 3.609, 8.373], [3.113, 8.473, 7.35], [1.098, 5.839, 11.652], [9.941, 2.28, 13.204], [1.97, 3.516, 8.384], [2.512, 3.569, 9.909], [10.328, 1.296, 8.561], [8.047, 4.34, 6.181], [5.399, 2.712, 9.161], [7.188, 3.207, 6.903], [5.518, 9.542, 5.874], [3.56, 1.96, 21.015], [0.059, 0.489, 22.408], [1.961, 7.349, 17.328], [7.055, 1.959, 21.02], [5.304, 4.447, 22.785], [5.31, 6.888, 22.836], [5.308, 8.578, 18.956], [5.311, 9.696, 22.781], [8.777, 0.504, 19.044], [6.044, 6.419, 15.101], [8.742, 8.488, 19.089], [3.606, 9.986, 18.636], [7.184, 0.206, 14.43], [0.098, 4.48, 18.783], [0.056, 4.487, 20.828], [0.054, 7.21, 21.023], [0.065, 9.738, 20.824], [7.144, 8.669, 16.971], [1.812, 9.693, 22.779], [5.323, 7.585, 16.886], [3.557, 4.488, 20.83], [3.431, 4.594, 18.644], [0.057, 1.962, 21.022], [7.213, 4.676, 18.729], [1.87, 8.506, 19.134], [3.558, 7.208, 21.025], [8.805, 4.447, 22.784], [8.834, 3.313, 19.247], [7.062, 7.206, 21.017], [1.775, 1.854, 17.287], [8.682, 7.325, 17.206], [1.852, 3.273, 19.19], [1.812, 1.635, 22.832], [3.56, 0.489, 22.406], [5.286, 2.124, 17.336], [8.804, 6.891, 22.843], [0.308, 5.757, 13.09], [7.164, 3.336, 17.348], [7.119, 0.857, 17.089], [3.564, 9.733, 20.825], [7.058, 5.74, 22.412], [8.806, 3.077, 21.31], [5.286, 3.681, 19.067], [3.459, 8.677, 17.019], [1.487, 6.485, 15.468], [0.088, 3.166, 17.343], [7.057, 0.491, 22.411], [8.807, 8.327, 21.308], [5.326, 0.68, 18.876], [1.805, 4.443, 22.784], [8.812, 9.7, 22.776], [6.721, 6.294, 17.725], [8.852, 1.938, 17.596], [1.807, 8.324, 21.308], [9.078, 5.737, 18.404], [10.488, 0.644, 17.221], [5.817, 2.23, 15.382], [5.305, 1.64, 22.838], [5.307, 3.079, 21.31], [5.311, 8.325, 21.309], [1.801, 6.885, 22.838], [7.058, 9.736, 20.827], [0.053, 5.739, 22.413], [7.043, 9.935, 18.636], [1.835, 0.523, 18.855], [1.808, 3.077, 21.308], [3.555, 5.738, 22.415], [0.074, 8.248, 17.262], [8.806, 1.64, 22.837], [7.059, 4.484, 20.829], [0.045, 9.797, 18.692], [3.462, 3.305, 17.161], [8.42, 6.682, 12.416], [3.902, 6.213, 17.521], [7.247, 1.36, 15.367], [3.599, 0.835, 17.012], [4.887, 0.297, 14.472], [2.797, 8.166, 14.287], [6.061, 4.317, 15.129], [5.976, 5.584, 10.071], [1.61, 5.76, 18.506], [7.685, 8.193, 13.898], [8.136, 9.689, 13.921], [1.84, 0.412, 13.766], [0.028, 4.172, 14.978]]}, "structure_after_r2SCAN": {"cell_angstrom": [10.5, 10.5, 28.0], "elements": "Si O O O O Si Si O O O Si O Si O O Si Si O Si Si O O O O O O O Si O O Si O O O O O O O Si O Si Si O O Si O Si O O O O Si O O O O Si O O O Si O O Si O O Si O O Si Si Si O Hf Hf O O O O O O O O Hf O Hf O O O O O Hf O Hf O Hf O O O O O Hf Hf O O Hf Hf O O O O O Hf Hf O O O O Hf Hf O O O O Hf Hf O O O O Hf Hf O O Hf Hf O Hf Hf O O O Hf O Ag O Be O Ag Ag Ag Ag O O Be Ag O", "tags": "0000010110110111001010101011001011000011011001010110110111100001101001002212221211111122212121211221211122121112221111221221121112222221122122111111111111111", "positions_angstrom": [[2.89, 8.423, 5.732], [7.888, 6.806, 6.081], [8.286, 2.009, 7.059], [9.665, 8.575, 5.584], [4.387, 8.602, 5.157], [10.334, 2.157, 14.716], [6.776, 9.222, 8.614], [4.166, 3.605, 9.679], [8.001, 5.097, 10.692], [8.072, 8.752, 7.75], [9.39, 0.676, 12.311], [9.928, 3.467, 9.868], [1.938, 3.24, 6.8], [7.167, 0.061, 9.422], [5.234, 8.18, 14.942], [9.308, 5.007, 9.787], [1.843, 8.073, 8.274], [3.144, 2.26, 6.32], [6.302, 7.346, 14.028], [1.388, 6.0, 6.274], [5.896, 1.994, 10.527], [4.971, 0.527, 5.567], [2.806, 9.508, 12.196], [1.742, 9.541, 5.375], [9.469, 5.957, 15.365], [8.966, 5.626, 8.269], [10.475, 5.962, 10.465], [0.283, 5.31, 14.671], [0.643, 9.047, 7.732], [0.4, 2.81, 6.495], [0.163, 1.99, 9.976], [2.182, 4.626, 6.037], [4.12, 7.904, 10.637], [8.935, 1.609, 15.38], [7.006, 9.18, 5.322], [5.868, 2.868, 6.012], [1.496, 6.551, 7.806], [10.315, 5.756, 5.977], [2.646, 8.291, 11.212], [6.454, 8.11, 9.788], [8.16, 8.385, 6.156], [6.707, 0.637, 10.874], [7.868, 1.08, 11.853], [10.125, 0.452, 6.105], [8.85, 5.644, 6.645], [1.749, 2.192, 10.414], [0.329, 9.528, 6.195], [1.836, 8.398, 9.823], [4.987, 1.571, 8.071], [1.246, 1.396, 15.145], [1.989, 7.034, 11.999], [9.874, 1.693, 7.076], [10.203, 0.792, 10.926], [5.749, 9.956, 11.507], [2.157, 7.042, 5.297], [5.83, 7.404, 12.426], [5.563, 8.374, 11.161], [2.173, 4.691, 10.941], [9.485, 9.741, 12.984], [5.635, 9.435, 7.487], [4.702, 1.822, 6.478], [6.578, 3.609, 8.373], [3.113, 8.473, 7.35], [1.105, 5.738, 11.606], [10.069, 1.9, 13.139], [1.97, 3.516, 8.384], [2.533, 3.516, 9.893], [10.328, 1.296, 8.561], [8.047, 4.34, 6.181], [5.423, 2.692, 9.168], [7.188, 3.207, 6.903], [5.518, 9.542, 5.874], [3.663, 1.327, 20.852], [0.162, -0.143, 22.245], [2.058, 6.751, 17.211], [7.158, 1.327, 20.857], [5.407, 3.814, 22.622], [5.413, 6.255, 22.673], [5.396, 7.976, 18.804], [5.414, 9.064, 22.618], [8.871, -0.103, 18.882], [6.114, 5.962, 14.885], [8.846, 7.875, 18.961], [3.698, 9.395, 18.49], [7.207, -0.249, 14.209], [0.184, 3.878, 18.627], [0.159, 3.855, 20.665], [0.157, 6.578, 20.86], [0.168, 9.106, 20.661], [7.251, 8.092, 16.865], [1.915, 9.061, 22.616], [5.42, 7.012, 16.764], [3.66, 3.855, 20.667], [3.529, 3.998, 18.48], [0.16, 1.329, 20.859], [7.318, 4.078, 18.563], [1.975, 7.898, 19.0], [3.661, 6.576, 20.862], [8.908, 3.814, 22.621], [8.934, 2.696, 19.09], [7.165, 6.574, 20.854], [1.875, 1.282, 17.19], [8.77, 6.75, 17.093], [1.946, 2.646, 19.018], [1.915, 1.003, 22.669], [3.663, -0.143, 22.244], [5.376, 1.553, 17.187], [8.906, 6.259, 22.68], [0.374, 5.4, 13.013], [7.274, 2.758, 17.192], [7.203, 0.28, 16.915], [3.667, 9.101, 20.662], [7.161, 5.108, 22.249], [8.909, 2.444, 21.147], [5.383, 3.064, 18.897], [3.524, 8.095, 16.872], [1.604, 6.004, 15.347], [0.164, 2.584, 17.178], [7.16, -0.141, 22.248], [8.91, 7.694, 21.145], [5.43, 0.08, 18.728], [1.908, 3.811, 22.621], [8.914, 9.067, 22.613], [6.822, 5.692, 17.548], [8.943, 1.34, 17.437], [1.91, 7.692, 21.145], [9.174, 5.127, 18.246], [10.598, 0.056, 17.072], [5.881, 1.739, 15.255], [5.408, 1.007, 22.675], [5.41, 2.446, 21.147], [5.414, 7.692, 21.146], [1.904, 6.253, 22.675], [7.161, 9.104, 20.664], [0.156, 5.107, 22.25], [7.134, 9.354, 18.487], [1.924, -0.086, 18.73], [1.911, 2.445, 21.145], [3.658, 5.106, 22.252], [0.174, 7.663, 17.148], [8.908, 1.007, 22.674], [7.162, 3.852, 20.666], [0.145, 9.199, 18.538], [3.554, 2.74, 16.993], [8.439, 6.194, 12.524], [4.004, 5.632, 17.402], [7.273, 0.837, 15.211], [3.684, 0.262, 16.895], [4.866, -0.096, 14.106], [2.944, 8.076, 14.343], [6.125, 3.836, 14.909], [6.026, 5.641, 9.949], [1.707, 5.135, 18.35], [7.857, 7.771, 13.938], [8.235, 9.281, 13.765], [1.991, 0.156, 13.656], [0.161, 3.727, 14.886]]}, "run_times": ["melt and quench of 2 cells with the learned potential PET-MAD, 64 runs (157 atoms): 2,013 to 5,368 s each on 4 vCPUs (AMD EPYC, Intel Xeon).", "r²SCAN relaxation, 124 runs (157 atoms): 107 to 749 s each on 16 vCPUs (AMD EPYC, Intel Xeon).", "HSE06 single point, 4 runs (157 atoms): 592 to 692 s each on 16 vCPUs (AMD EPYC)."]}